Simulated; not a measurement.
{"reaction": "BCl2(NC4H8) → BCl2 + NC4H8", "what": "Loss of NC4H8 from dichloro(pyrrolidino)borane as a radical, in the gas", "ligands": {"NC4H8": "pyrrolidino"}, "about": "Each species is calculated as one uncharged molecule in vacuum, in its lowest form found, whatever its form in a real solid, liquid or vapour. Molecules are chosen to fill series, and some have never been made.", "series": ["Loss of NC4H8 from MCl2(NC4H8) as a radical, in the gas", "Loss of X from BCl2X as a radical, in the gas"], "method": {"program": "The DFT code, in Gaussian basis sets, with all electrons and scalar relativity (X2C).", "structures": "Shapes, conformers and spins were searched with the learned potential OrbMol-v2. The lowest few of each spin were then relaxed in PBE0-D3(BJ), which also gave the harmonic vibrations. That used x2c-TZVPPall on C and H, and the energies' basis on other atoms.", "energies": "Single points on those structures, each with a search for lower electronic states, in x2c-TZVPPall (quadruple zeta from K on) with added diffuse functions, and with no counterpoise correction. Open shells are unrestricted, and so is a singlet where that lowers it. Each species has the spin that is lowest in ωB97M-V, which is the main method. ωB97M(2) is a double hybrid.", "CCSD(T)": "On restricted Hartree–Fock orbitals, in x2c-TZVPPall, plus MP2's change on going to x2c-QZVPPall with added diffuse functions. Hf to Hg instead have cc-pwCVTZ-PP and cc-pwCVQZ-PP, with core potentials. The valence is correlated, with any shells just under it, and the rest is frozen. It isn't extrapolated to a complete basis.", "thermal_terms": "An ideal gas at 1 bar, of rigid rotors with PBE0-D3(BJ)'s unscaled harmonic vibrations. The entropy of modes under about 100 cm⁻¹ is damped by Grimme's formula. Only one conformer counts, so entropies and free energies of floppy molecules are rough. All the methods share these terms, and the spin–orbit shift.", "charges_and_bond_orders": "Intrinsic charges and spin populations come from the DFT code's own form of intrinsic atomic orbitals, and bond orders are Wiberg–Mayer indices in similar orbitals.", "spin_orbit_coupling": "Only degenerate radicals' first-order lowering is counted, from their PBE0 orbitals, or for a free atom from the DFT code's built-in PBE atom."}, "check_against_measurements": "This reaction counts as unchecked, as the check had too few cases like it. On 36 measured main-group bond enthalpies (nearly all to H, halogens or alkyls, and none of them to Ga or In), ωB97M-V is off by a mean of 10 kJ/mol (3.1%), and passes the marks that were set beforehand.", "check_of_the_search": "Of 139 random reactions that were searched again, with 2.5 times the effort and other random starts, 0 of 263 species and 2 of 32 saddles came out over 4 kJ/mol lower. The largest fall in a barrier was 41 kJ/mol (13%). The reaction enthalpies moved by a mean of 0.1 kJ/mol (0.04%). That leaves out 1 whose repeat hadn't ended.", "products_less_reactants": {"enthalpy_at_298_K_kJ_per_mol": {"ωB97M-V": 531.6, "PBE0-D3(BJ)": 506.7, "r²SCAN-D4": 484.6, "ωB97M(2)": 533.8, "CCSD(T)": 525.5}, "agreement": "The 5 values agree on its sign. They span 49 kJ/mol, or 9% of ωB97M-V's.", "its_parts_kJ_per_mol": {"ωB97M-V electronic energy": 549.4, "spin–orbit shift": 0.0, "PBE0-D3(BJ) zero-point energy": -20.4, "heating to 298 K": 2.6}, "PBE0-D3(BJ)_entropy_at_298_K_J_per_mol_K": 192, "ωB97M-V_Gibbs_energy_at_1_bar_kJ_per_mol": {"298 K": 474, "500 K": 434, "700 K": 394}, "D3(BJ)_dispersion's_part_of_PBE0's_value_kJ_per_mol": 12.6}, "the_broken_bond_in_PBE0-D3(BJ)": {"ligand": "NC4H8", "distances_Å": {"B–N": 1.381}, "bond_order": 1.33, "relaxed_force_constant_N_per_m": 692, "ligand's_intrinsic_charge_e": 0.02, "ligand's_Bader_charge_e": -0.67, "electronic_energy_to_part_the_unrelaxed_fragments_kJ_per_mol": 541, "their_relaxation_afterwards_kJ_per_mol": {"the rest": -8, "the ligand": -10}}, "ceilings_on_the_rate": {"method": "A rough ceiling, as no path was searched: the equilibrium constant, times the rate at which the two products would rejoin if every collision of hard spheres 5 Å across did so, and at most kT/h. A barrier to rejoining, a change of spin or the need to line up makes the real rate lower, perhaps by powers of ten. It's the forward rate alone, in the high-pressure limit, so a small molecule at a reactor's pressure can be far slower, and a surface far faster. The rates aren't checked against measurements, and an error of 10 kJ/mol changes one 8-fold at 300 °C. The methods share their entropies, whose error can be tenfold too, and isn't in the spread.", "200 °C": {"log10_of_the_rate_per_s": {"ωB97M-V": -38.7, "PBE0-D3(BJ)": -36.0, "r²SCAN-D4": -33.5, "ωB97M(2)": -39.0, "CCSD(T)": -38.1}, "spread_across_methods_in_powers_of_ten": 5.4, "in_ωB97M-V": {"set_by": "the products' parting", "ΔH_kJ_per_mol": 531, "log10_of_the_prefactor_of_exp(−ΔH/RT)_per_s": 19.9}}, "300 °C": {"log10_of_the_rate_per_s": {"ωB97M-V": -28.5, "PBE0-D3(BJ)": -26.2, "r²SCAN-D4": -24.2, "ωB97M(2)": -28.7, "CCSD(T)": -27.9}, "spread_across_methods_in_powers_of_ten": 4.5, "in_ωB97M-V": {"set_by": "the products' parting", "ΔH_kJ_per_mol": 530, "log10_of_the_prefactor_of_exp(−ΔH/RT)_per_s": 19.8}}, "400 °C": {"log10_of_the_rate_per_s": {"ωB97M-V": -21.3, "PBE0-D3(BJ)": -19.4, "r²SCAN-D4": -17.7, "ωB97M(2)": -21.5, "CCSD(T)": -20.8}, "spread_across_methods_in_powers_of_ten": 3.8, "in_ωB97M-V": {"set_by": "the products' parting", "ΔH_kJ_per_mol": 529, "log10_of_the_prefactor_of_exp(−ΔH/RT)_per_s": 19.8}}}, "species": [{"species": "BCl2(NC4H8)", "name": "dichloro(pyrrolidino)borane", "formula": "C4H8BCl2N", "spin": "singlet", "starts_relaxed": {"by the learned potential": 24, "by DFT, until clearly higher": 1}, "in_PBE0-D3(BJ)": {"bonds_to_the_centre": [{"ligand": "Cl", "count": 2, "distances_Å": {"B–Cl": 1.767}, "bond_order": 1.11, "relaxed_force_constant_N_per_m": 326, "ligand's_intrinsic_charge_e": -0.12}, {"ligand": "NC4H8", "count": 1, "distances_Å": {"B–N": 1.381}, "bond_order": 1.33, "relaxed_force_constant_N_per_m": 692, "ligand's_intrinsic_charge_e": 0.02}], "angles_degrees": {"Cl–B–Cl": [118], "Cl–B–N": [121]}, "centre's_charge_e": {"intrinsic": 0.22, "Bader": 2.11}, "dipole_moment_D": 3.67, "highest_filled_level_eV": -7.33, "orbital_gap_eV": 6.98, "zero_point_energy_kJ_per_mol": 335.0, "entropy_at_298_K_J_per_mol_K": 378, "strongest_harmonic_infrared_bands_[cm⁻¹,km/mol]": [[947, 135], [1003, 61], [1172, 58], [1488, 186], [1500, 278]], "atoms_Å": "B 0.000 0.000 0.000; Cl 1.476 0.931 -0.276; Cl -1.431 0.392 -0.959; C 0.657 -2.723 2.407; C -0.847 -2.531 2.548; C -1.213 -1.821 1.254; N -0.034 -1.008 0.942; C 1.102 -1.413 1.775; H 1.163 -2.921 3.352; H 0.867 -3.556 1.732; H -1.064 -1.887 3.403; H -1.396 -3.463 2.680; H -1.394 -2.542 0.450; H -2.101 -1.196 1.341; H 1.295 -0.654 2.540; H 2.006 -1.511 1.174"}}, {"species": "BCl2", "name": "boron dichloride", "formula": "BCl2", "spin": "doublet", "⟨S²⟩_in_ωB97M-V": 0.752, "starts_relaxed": {"by the learned potential": 8, "by DFT, until clearly higher": 3}, "in_PBE0-D3(BJ)": {"bonds_to_the_centre": [{"ligand": "Cl", "count": 2, "distances_Å": {"B–Cl": 1.719}, "bond_order": 1.35, "relaxed_force_constant_N_per_m": 373, "ligand's_intrinsic_charge_e": -0.01}], "angles_degrees": {"Cl–B–Cl": [125]}, "centre's_charge_e": {"intrinsic": 0.02, "Bader": 1.42}, "centre's_intrinsic_spin_population": 0.88, "dipole_moment_D": 0.28, "highest_filled_level_eV": -6.45, "orbital_gap_eV": 4.4, "zero_point_energy_kJ_per_mol": 11.9, "entropy_at_298_K_J_per_mol_K": 270, "strongest_harmonic_infrared_bands_[cm⁻¹,km/mol]": [[282, 1], [703, 19], [1008, 388]], "atoms_Å": "B 0.000 0.000 0.000; Cl -1.614 -0.338 0.486; Cl 0.955 -0.980 -1.041"}}, {"species": "NC4H8", "name": "the neutral radical of the pyrrolidino ligand", "formula": "C4H8N", "smiles": "C1CC[N]C1", "spin": "doublet", "⟨S²⟩_in_ωB97M-V": 0.754}], "run_times": ["search over shapes, conformers and spins, with the learned potential OrbMol-v2, 3 runs (3 to 16 atoms): 9 to 63 s each on 4 vCPUs (AMD EPYC, Intel Xeon).", "PBE0-D3(BJ) relaxations and vibrations, in the DFT code (16 atoms): 146 s on 8 vCPUs (AMD EPYC).", "single points in four functionals, with PBE0's charges and bond orders, in the DFT code (16 atoms): 88 s on 8 vCPUs (AMD EPYC).", "PBE0-D3(BJ) relaxations and vibrations, in the DFT code, 2 runs (3 to 13 atoms): 39 to 58 s each on 4 vCPUs (AMD EPYC, Intel Xeon).", "single points in four functionals, with PBE0's charges and bond orders, in the DFT code, 2 runs (3 to 13 atoms): 13 to 62 s each on 4 vCPUs (AMD EPYC).", "CCSD(T) in a triple-zeta basis, and MP2 in a quadruple-zeta one, in the DFT code, 2 runs (13 to 16 atoms): 80 to 217 s each on 16 vCPUs (AMD EPYC).", "CCSD(T) in a triple-zeta basis, and MP2 in a quadruple-zeta one, in the DFT code (3 atoms): 8 s on 4 vCPUs (AMD EPYC).", "PBE0-D3(BJ) single points of the two unrelaxed fragments, in the DFT code (13 atoms): 10 s on 4 vCPUs (AMD EPYC)."]}